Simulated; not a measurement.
{"formula": "SrSnO3", "space_group": "Cmcm", "property": "point defect", "of": {"defect": "Sn on Sr's site"}, "method": {"name": "HSE06 supercell at one k-point, with the atoms held where r²SCAN left them after a search in PBEsol, and corrected for its size", "program": "VASP 6.6.1, with our DFT code for the band gap and the permittivities, and pydefect 0.10.1 for the correction"}, "notes": ["Charges from +2 to 0 were calculated, in a supercell of 50 atoms whose images lie 9.5 Å apart. There, at one mean-value k-point, away from Γ, VASP relaxed twelve defect structures with PBEsol, and then, with r²SCAN, the best at each charge that the defect held. A relaxation stops, often at its first step in the second functional, once it is predicted to gain under 4 meV more in the first or 8 meV in the second, and that gain is counted. One that runs out of steps may have up to 50 meV left. The size correction (after Kumagai and Oba) uses a static permittivity of 11.0 to 13.3 by axis.", "VASP then ran HSE06 on three of the defect's structures and on the perfect cell, with the atoms held. Those are the states that were stable in r²SCAN or might become so, and the hybrid hasn't tested any other charge. The valence-band top is the perfect cell's highest level, moved by r²SCAN's step from its k-point to the true top, and the gap of 4.1 eV is HSE06's by our DFT code. These values leave out spin–orbit coupling, which hardly changes the ground state's gap.", "Only the nearest neighbours are listed, so longer bonds may be left out.", "The remaining notes are on the crystal's structure and ground state.", "The gap in r²SCAN is typically 20 to 30% too narrow, by our tests."], "caution": "Some of these results are doubtful; see the notes after them.", "structure": {"cell": {"a": 3.187, "b": 10.78, "c": 7.706}, "sites": [["Sr", "4c", 0, 0.2562, 0.25], ["Sn", "4a", 0, 0, 0], ["O", "4c", 0, 0.9337, 0.25], ["O", "8f", 0, 0.3748, 0.5489]], "relaxed_in": "r²SCAN", "starting_structure": "a calculated one from the Alexandria database"}, "values": {"host_band_gap_eV": 4.13, "stable_charges": null, "transition_levels": [{"charges": "+2/0", "above_valence_band_eV": 2.32, "below_conduction_band_eV": 1.81}]}, "ground_state": {"method": "r²SCAN", "program": "our DFT code", "energy_above_hull_meV_per_atom": 68, "magnetic_order": "none"}, "notes_on_the_results": {"notes": ["The study in r²SCAN has these doubts. A separate search, for the crystal's doping limits, found this defect lower, with a formation energy at the valence-band top of −4.29 eV at a charge of +3. So which charges are stable isn't settled, nor is any level or energy that this undercuts. The hybrid ran only on its structures, so a level beside a charge of +3 isn't settled here either.", "As the Fermi level rises through the gap, the defect's charge seems to go from +2 to 0. (+2/0) lies 2.32 eV above the valence-band top and 1.81 eV below the conduction-band bottom. It takes more than one electron at once (negative U), and there the charge +1 lies 0.21 eV higher. No negative state was found to be stable in the gap.", "Counting from the valence-band top, the study from r²SCAN's energies, in the same gap, has (+2/0) at 2.36 eV.", "At a charge of +2, it has 7 O at 2.09 to 2.69 Å, where Sr had 8 O at 2.49 to 2.63 Å (of which 1 O is now 2.91 Å away), and lies 0.3 Å off the site, and 2 O atoms have moved 0.6 to 0.7 Å towards the defect's site. At a charge of 0, it has 4 O at 2.16 to 2.42 Å, where Sr had 8 O at 2.49 to 2.63 Å (of which 4 O are now 2.95 Å away), and lies 0.4 Å off the site.", "No run was made at a negative charge, since the search stops where PBEsol shows no level of the defect's own for more electrons, so such a state isn't ruled out.", "HSE06 often makes so wide a gap too narrow, by a few tenths of an eV or, in the widest, by over 2 eV, so levels may lie further from one edge or both than is given, and one just inside the true gap may be missed.", "The remaining notes are on the crystal's structure and ground state.", "The crystal lies 68 meV per atom above another structure of this formula, a measured one (COD 9014162) in space group Pnma."], "on_the_method": {"known_error": "This sort of defect wasn't checked systematically, but donors' levels deeper than 0.1 eV were 0.3 eV from measured ones on average, and anion vacancies' 0.5 eV."}}, "run_times": {"this_property": ["Our DFT code, r²SCAN single point (10 atoms, 80 k-points): 4 s on 4 vCPUs (AMD EPYC).", "Our DFT code, HSE06 single point with band energies (10 atoms, 48 k-points, bands at 1 k-point): 31 s on 16 vCPUs (Intel Xeon).", "Our DFT code, r²SCAN single point with band energies (10 atoms, 144 k-points, bands at 4 k-points): 9 s on 4 vCPUs (Intel Xeon).", "Our DFT code, r²SCAN DFPT Γ-point phonons, permittivity and Born charges with their ground state (10 atoms, 80 k-points, further k-points of its own for the field's response): 31 s on 16 vCPUs (Intel Xeon).", "pydefect, finite-size charge corrections, 11 runs: 1 to 2 s each on 4 vCPUs (AMD EPYC), summing to 21 s.", "Its runs, timed or not, include those on the perfect crystal, and the semilocal search for the defect's structures."]}}